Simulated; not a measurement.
{"title": "HBr splitting its H–Br bond, from starts over GaBr and As, on bare GaAs(110) (after 1 HBr)", "sort": "a cation's further halogenation", "process": "chemical etching, by neutral molecules or atoms in a vacuum, with no ions, light or solvent", "equation": "*GaBr + HBr(g) → *GaBr–Br + H (on 1 As), where Br63 is shared with Ga50", "notation": "A star marks an atom that is bound to the rest of the solid, a dot a dangling bond, and (g) one molecule or atom in the gas. A cation is written with every halogen that touches it, shared ones included, and without its other anions, so that isn't its valence.", "surface": "bare GaAs(110). The surface had already been through *Ga + *As + HBr(g) → *Ga–Br + *As–H. Each earlier step gave the lowest such product that a search found, whatever its barrier.", "molecules": ["HBr, hydrogen bromide"], "series": [{"series": "A molecule parts over two of the surface's atoms (the etchant: HBr; the proton's relay: none; the earlier steps: 1 × HBr on one cation; the atoms to which its halves are drawn: a cation and As)", "what_changes": "the surface and its site", "here": "bare GaAs(110); Ga and As"}, {"series": "A molecule parts over two of the surface's atoms (the etchant: HBr; the proton's relay: none; the surface: bare GaAs(110); the atoms to which its halves are drawn: Ga and As; the earlier steps' gas: HBr)", "what_changes": "the number of earlier steps on that atom", "here": "1"}, {"series": "A molecule parts over two of the surface's atoms (the etchant: HX; the proton's relay: none; the surface: bare GaAs(110); the earlier steps: 1 × HX on one Ga; the atoms to which its halves are drawn: Ga and As)", "what_changes": "the halogen X", "here": "Br"}], "method": {"slab": "The slab was cut from the bulk crystal, with 5 atomic layers and a bare, relaxed back. The lowest 2 are held. For this record DFT relaxed all but the 24 held atoms of the slab's 62 (Ga₃₀As₃₀HBr), in a periodic cell of 11.98 by 11.30 Å at 90° (1.35 nm²) that is 25 Å high. The cell's sides and the held atoms' places were set beforehand, with our DFT code, another plane-wave PAW code.", "dft": "Plane-wave PAW DFT in VASP 6.6.1, with a cutoff of 500 eV, a 2×2 mesh of k-points shifted from Γ by 0.5 and 0.5 of a step, Gaussian smearing of 0.01 eV and a dipole correction. Each gas is one molecule in a box, at the same cutoff. The PAW datasets are VASP's As_GW, As_d, Br_GW, Ga_d and H_GW, whose projectors are applied in real space on slabs. Of an element's two, the one with the d shell as valence is for its atoms in the bonds that the search named, those that leave, those bound to N, O or F before the step, and a gas's. Structures were converged on r²SCAN+rVV10's own forces, to 0.045 eV/Å unless a doubt says otherwise, by our optimiser, in which a learned potential only chooses the next point. Each energy is then a single point from a fresh start, with its total moment held at a whole number. Where a closed shell on a slab had orbitals that polarise easily, or a narrow gap, a start with opposed moments was tried too, and a triplet if that won, if the gap was narrow or, in r²SCAN+rVV10, if one atom had filled and empty levels close together. A molecule with a small gap was tried at other total moments. Other methods began from r²SCAN+rVV10's moments, and on a slab kept an open shell's total. The lowest state is given, and that search can miss a lower one. The values in HSE06-D3(BJ), rev-vdW-DF2 and RPBE are such single points on r²SCAN+rVV10's structures, and not those methods' own minima or saddles. RPBE has no dispersion term, so can put a state that dispersion binds, as it does a large adsorbed molecule, far too high. Short launches in RPBE start each run, seed its spins, and print the charges of r²SCAN+rVV10's orbitals, which they then hold still. Their energies and forces, of which VASP can warn, aren't used. HSE06's exact exchange is on VASP's coarser grid (PRECFOCK = Fast), which by an estimate puts about 1% of such cases off by 0.02 to 0.05 eV, or over 10% of a small value.", "search": "Paths were searched with the potential PET-MAD (PET-MAD-S 1.6, learned from r²SCAN without spin), with D3(BJ) added. From 4 choices of reacting atoms it relaxed 99 poses with the bonds half made, tried to climb from 12 of them to saddles, and drove the bonds from 10 other starts, and found 10 paths, repeats included. The choices were of these sorts: over two bonded atoms; over two atoms that aren't bonded. 3 of the lowest paths were then tried in DFT. The record gives one that runs downhill from the gas if there is one, and otherwise the lowest, preferring those without side reactions. Each saddle has a negative curvature in DFT, and was followed down on both sides. A lower path, or another reaction altogether, may exist. Any barrier between the gas and the path's start wasn't searched for in DFT. Beside those counts, a second search from 29 new starts, with another learned potential, offered DFT two further paths. The path that is given came from it. DFT also relaxed an adsorbed form that an earlier search had met on this surface, for this step or another. That gave the adsorbed complex.", "zero_point_terms": "They are harmonic, from the vibrations of 10 atoms at and around the reacting bonds, with all the others held. DFT's are from central differences of 0.03 Å, which soften the turning of an X–H, so that a free H₂'s or HF's reads up to about 200i cm⁻¹. "}, "known_errors": ["This sort of step hasn't been checked against measurements. Where 17 saddles from the same search were set against experiments, mostly for small molecules on silicon and metals, r²SCAN+rVV10's energy from the gas was off by 0.38 eV on average (70% of their mean size), and too low in 16. These checks, and any counts of repeated searches, are from calculations in our DFT code, another code. The quickest 26 of 28 steps that were searched afresh in both codes had the same sort of outcome, though in one a search found only a part of the path. Their r²SCAN+rVV10 barriers and other energies differed by a mean 0.018 eV (under 2%), and by at most 0.05 eV but for two reaction energies (0.13 and 0.28 eV), whose searches probably found different products. The other 2 weren't compared.", "In a random 44 steps with a whole barrier, a harder search from another seed moved that by a mean 0.04 eV (3%), and lowered no highest saddle by over 0.05 eV, but in two it found only a barrier 0.3 or 0.5 eV (5 or 48%) higher. Of eight with a partial or stray path, it lowered one by 1.05 eV (75% of those barriers' mean). Of 11 with no barrier, it gave a saddle in one. ", "Energies are electronic ones, extrapolated to no smearing, with no zero-point, thermal or entropy terms and no spin–orbit coupling. They hold for this slab and coverage, and the slab's size wasn't varied for this case.", "A surface that earlier steps prepared may not be in its lowest form. "], "doubts": ["Some of these results are doubtful; see the notes after them."], "reacting_bonds": {"mechanism_searched": "The molecule's Br goes to Ga. Its H is drawn towards As, but may end elsewhere.", "site_and_mechanism": "over two bonded atoms", "bonds_to_form": ["Ga49–Br63"], "bonds_to_break": ["Br63–H64"], "pairs_that_the_search_drew_together": ["As59–H64"], "bonds_free_to_break_or_stay": ["Ga49–As59"]}, "outcome": "One saddle was found on the path. In the adsorbed complex H64 is shared between the acid's own Br63 and the surface's Br61, at 1.73 and 1.70 Å, and Br63 is also bonded to Ga51. That counts as adsorption, by a strong hydrogen bond. On its path the gas has already split at other atoms by the path's start, at -1.41 eV in r²SCAN+rVV10, and the way on to the named cation is uphill.", "values": [{"quantity": "barrier, for a later part of the step", "definition": "The energy of the saddle less that of the path's start.", "eV": {"r²SCAN+rVV10": 0.95, "HSE06-D3(BJ)": 1.05, "rev-vdW-DF2": 0.79, "RPBE": 0.71}, "agreement": "The slab's 3 methods with dispersion span 0.26 eV, or 27% of r²SCAN+rVV10's value.", "zero_point_term_to_add_eV": {"r²SCAN+rVV10": 0.0}}, {"quantity": "saddle's energy from the gas, for a later part of the step", "definition": "The energy of the saddle less that of the reactants apart. It's negative where the saddle lies below the gas's level.", "eV": {"r²SCAN+rVV10": -0.46, "HSE06-D3(BJ)": -0.47, "rev-vdW-DF2": -0.45, "RPBE": -0.03}, "agreement": "The slab's 3 methods with dispersion agree on the sign, and span 0.02 eV, or 4% of r²SCAN+rVV10's value.", "zero_point_term_to_add_eV": {"r²SCAN+rVV10": 0.06}}, {"quantity": "reverse barrier, for a part of the step", "definition": "The energy of the saddle less that of the path's end.", "eV": {"r²SCAN+rVV10": 0.08, "HSE06-D3(BJ)": 0.02, "rev-vdW-DF2": 0.09, "RPBE": 0.16}, "agreement": "The slab's 3 methods with dispersion span 0.07 eV.", "zero_point_term_to_add_eV": {"r²SCAN+rVV10": 0.0}}, {"quantity": "adsorption energy", "definition": "The energy of the adsorbed complex less that of the reactants apart. It's negative where the gas binds, before it reacts. Only places near the reacting sites were searched.", "eV": {"r²SCAN+rVV10": -0.86, "HSE06-D3(BJ)": -0.9, "rev-vdW-DF2": -0.79, "RPBE": -0.22}, "agreement": "The slab's 3 methods with dispersion agree on the sign, and span 0.11 eV, or 13% of r²SCAN+rVV10's value. RPBE, without dispersion, has the same sign as r²SCAN+rVV10.", "zero_point_term_to_add_eV": {"r²SCAN+rVV10": 0.0}}, {"quantity": "reaction energy", "definition": "The energy of the path's end less that of the reactants apart. It's negative where the step releases energy. The product is the minimum in which this path ends, and may not be the lowest.", "eV": {"r²SCAN+rVV10": -0.55, "HSE06-D3(BJ)": -0.49, "rev-vdW-DF2": -0.54, "RPBE": -0.19}, "agreement": "The slab's 3 methods with dispersion agree on the sign, and span 0.06 eV, or 11% of r²SCAN+rVV10's value. RPBE, without dispersion, has the same sign as r²SCAN+rVV10.", "zero_point_term_to_add_eV": {"r²SCAN+rVV10": 0.07}}], "notes": ["A separate search over sites and conformers found no product of this equation alone that lies more than 0.05 eV below this path's.", "No rate is given, since the barrier or the vibrations that were calculated don't support one."], "states": {"about": "All of these are r²SCAN+rVV10's, unless a key names another method. An atom's number is its place in the cell, and a bonded neighbour is any atom within about 1.3 times the sum of the covalent radii, which at a saddle can be a mere contact. Energies count from the surface before the step, with any arriving gas far away. An imaginary wavenumber is from DFT's curvature along a direction that the optimiser's model gave, so its size is roughly a lower limit. Stiff vibrations are the harmonic ones above 1300 cm⁻¹, of the atoms around the reacting bonds alone. A slab's gap and edges are those of the whole thin slab at its k-points, surface states and underside included, so they aren't the material's own. Those points omit Γ, so they can overstate even the slab's gap, and serve only to compare states. Where a molecule has no bound empty level, its LUMO is a state of its box. The dipole is the whole cell's, and is positive where its positive end is on top. Bader's charges are from VASP's smooth valence density, in basins that critic2 found, and in tests lay up to 0.23 e from those of our DFT code (about 6% of Si's, and 10% of H's). ", "in_order": [{"state": "the surface before the step", "is": "a minimum", "lengths_Å": {"Ga49–As59": 2.43}, "stiff_vibrations_per_cm": [2216], "bonded_neighbours_Å": {"Ga49": "Br61 2.34, As59 2.43, As43 2.45, As55 2.52", "As59": "Ga53 2.40, Ga49 2.43, Ga38 2.44"}, "bader_charges_e": {"Ga49": 0.88, "As59": -0.58}, "gap_eV": {"r²SCAN+rVV10": 1.69, "HSE06-D3(BJ)": 2.05}, "band_edges_from_the_vacuum_eV": {"r²SCAN+rVV10": {"highest_filled": -5.76, "lowest_empty": -4.07}, "HSE06-D3(BJ)": {"highest_filled": -5.94, "lowest_empty": -3.89}}, "dipole_e_Å": -0.18}, {"state": "the arriving gas", "is": "a molecule of HBr", "lengths_Å": {"Br63–H64": 1.42}, "stiff_vibrations_per_cm": [2650], "bonded_neighbours_Å": {"Br63": "H64 1.42", "H64": "Br63 1.42"}, "bader_charges_e": {"Br63": -0.13, "H64": 0.13}, "homo_lumo_gap_eV": {"r²SCAN+rVV10": 6.77, "HSE06-D3(BJ)": 7.31}}, {"state": "the adsorbed complex", "is": "a minimum off the path, the lowest that was found with the gas whole or only sharing its H, which may lie at another site", "energy_eV": -0.86, "lengths_Å": {"Br63–H64": 1.73, "Br63–Ga51": 2.52, "H64–Br61": 1.7}, "stiff_vibrations_per_cm": [2215], "bonded_neighbours_Å": {"Ga51": "As57 2.42, As45 2.43, As55 2.47, Br63 2.52", "Br61": "H64 1.70, Ga49 2.53", "Br63": "H64 1.73, Ga51 2.52", "H64": "Br61 1.70, Br63 1.73"}, "bader_charges_e": {"Ga51": 0.81, "Br61": -0.4, "Br63": -0.41, "H64": 0.28, "sum over the atoms from the gas": -0.13}, "gap_eV": {"r²SCAN+rVV10": 1.72, "HSE06-D3(BJ)": 2.07}, "dipole_e_Å": 0.01, "other_bonds_since_the_reactants": "Ga51–Br63 and Br61–H64 formed"}, {"state": "the path's start", "is": "a minimum", "energy_eV": -1.41, "lengths_Å": {"Ga49–Br63": 4.64, "Br63–H64": 3.0, "As59–H64": 1.51, "Ga49–As59": 2.46}, "stiff_vibrations_per_cm": [2211, 2242], "bonded_neighbours_Å": {"Ga49": "Br61 2.31, As43 2.44, As59 2.46, As55 2.47", "As59": "H64 1.51, Ga53 2.43, Ga49 2.46, Ga38 2.47", "Br63": "Ga50 2.38", "H64": "As59 1.51"}, "bader_charges_e": {"Ga49": 0.94, "As59": -0.28, "Br63": -0.58, "H64": -0.15, "sum over the atoms from the gas": -0.74}, "gap_eV": {"r²SCAN+rVV10": 1.68, "HSE06-D3(BJ)": 2.04}, "dipole_e_Å": -0.34, "other_bonds_since_the_reactants": "Ga50–Br63 formed"}, {"state": "the saddle", "is": "a saddle", "energy_eV": -0.46, "lengths_Å": {"Ga49–Br63": 2.89, "Br63–H64": 3.07, "As59–H64": 1.51, "Ga49–As59": 2.41}, "angles_deg": {"H64–Br63–Ga49": 62, "As59–Ga49–Br63": 86}, "stiff_vibrations_per_cm": [2195, 2224], "bonded_neighbours_Å": {"Ga49": "Br61 2.28, Br63 2.89, As59 2.41, As55 2.41", "As59": "H64 1.51, Ga49 2.41, Ga53 2.44, Ga38 2.47", "Br63": "Ga50 2.55, Ga49 2.89", "H64": "As59 1.51"}, "bader_charges_e": {"Ga49": 1.02, "As59": -0.24, "Br63": -0.58, "H64": -0.19, "sum over the atoms from the gas": -0.77}, "gap_eV": {"r²SCAN+rVV10": 1.66, "HSE06-D3(BJ)": 2.03}, "dipole_e_Å": -0.18, "other_bonds_since_the_reactants": "Ga50–Br63 formed, and As43–Ga49 parted"}, {"state": "the path's end", "is": "a minimum", "energy_eV": -0.55, "lengths_Å": {"Ga49–Br63": 2.5, "Br63–H64": 3.24, "As59–H64": 1.52, "Ga49–As59": 2.45}, "stiff_vibrations_per_cm": [2171, 2198], "bonded_neighbours_Å": {"Ga49": "Br61 2.29, Br63 2.50, As59 2.45, As55 2.45", "As59": "H64 1.52, Ga49 2.45, Ga53 2.46, Ga38 2.48", "Br63": "Ga49 2.50, Ga50 2.68", "H64": "As59 1.52"}, "bader_charges_e": {"Ga49": 1.08, "As59": -0.25, "Br63": -0.54, "H64": -0.2, "sum over the atoms from the gas": -0.74}, "gap_eV": {"r²SCAN+rVV10": 1.64, "HSE06-D3(BJ)": 2.01}, "dipole_e_Å": -0.15, "other_bonds_since_the_reactants": "Ga50–Br63 formed, and As43–Ga49 parted"}]}, "structures": {"about": "Positions in Å of the reacting groups and the atoms that hold them, with the vacuum along +z. The minima and saddles are r²SCAN+rVV10's. The slab is periodic in its plane, so two bonded atoms may be printed a cell apart.", "the path's start": "Ga38 2.04 2.89 12.17; As43 3.99 -1.44 12.27; Ga49 3.99 -0.07 14.28; Ga50 3.98 5.82 14.24; Ga53 -0.17 0.28 13.79; As55 5.99 1.35 14.11; As59 1.99 1.35 14.11; Br61 3.99 -1.14 16.33; Br63 3.99 4.23 16.02; H64 1.86 2.24 15.32", "the saddle": "Ga38 2.01 2.90 12.08; As43 3.99 -1.22 12.54; Ga49 3.99 1.08 15.08; Ga50 3.99 5.73 14.14; Ga53 -0.20 0.21 13.75; As55 6.16 1.53 14.14; As59 1.81 1.53 14.14; Br61 3.98 -0.10 17.03; Br63 3.99 3.86 15.88; H64 1.31 2.55 15.13", "the path's end": "Ga38 2.01 2.87 12.11; As43 3.99 -1.22 12.53; Ga49 3.98 1.59 15.42; Ga50 3.98 5.83 14.05; Ga53 -0.17 0.23 13.79; As55 6.12 1.56 14.22; As59 1.85 1.56 14.22; Br61 3.98 0.42 17.39; Br63 3.98 4.02 16.02; H64 1.21 2.64 15.06"}, "notes_on_the_results": {"doubts": ["At the path's start Br63–H64 parted already. No saddle was located for that, and one may lie higher.", "One of the adsorbed forms that were tried reacted as DFT relaxed it, by this step or another, so there may be a way with no barrier."]}, "run_times": ["search for the lowest product with the learned potential PET-MAD and D3(BJ), 2 runs (62 to 64 atoms): 111 to 206 s each on 16 vCPUs (AMD EPYC).", "r²SCAN+rVV10 relaxation in VASP, with the learned potential PET-MAD choosing the steps, 10 runs (60 to 64 atoms): 386 to 2,307 s each on 32 vCPUs (AMD EPYC, Intel Xeon).", "r²SCAN+rVV10 single point in VASP, after a rough start in RPBE, 13 runs (60 to 64 atoms): 365 to 1,562 s each on 32 vCPUs (AMD EPYC, Intel Xeon).", "r²SCAN+rVV10 relaxation of a molecule in VASP, with the learned potential PET-MAD choosing the steps (2 atoms): 61 s on 8 vCPUs (AMD EPYC).", "r²SCAN+rVV10 single point of a molecule in VASP, after a rough start in RPBE (2 atoms): 95 s on 8 vCPUs (AMD EPYC).", "relaxations with the learned potential PET-MAD and D3(BJ) (62 atoms): 47 s on 8 vCPUs (AMD EPYC).", "search for the step's paths with the learned potential PET-MAD and D3(BJ) (64 atoms): 619 s on 16 vCPUs (AMD EPYC).", "starts for a second search with the learned potential PET-MAD and D3(BJ) (64 atoms): 109 s on 8 vCPUs (AMD EPYC).", "searches for saddles and their ends with a learned potential, and not DFT (64 atoms): 41 s on one shared H100.", "single points on a second search's paths with the learned potential PET-MAD and D3(BJ) (64 atoms): 46 s on 4 vCPUs (AMD EPYC).", "r²SCAN+rVV10 search for saddles and their ends in VASP, with the learned potential PET-MAD choosing the steps, 3 runs (64 atoms): 4,219 to 7,202 s each on 32 vCPUs (AMD EPYC).", "rev-vdW-DF2 single point of a molecule in VASP, after a rough start in RPBE (2 atoms): 32 s on 8 vCPUs (AMD EPYC).", "RPBE single point of a molecule in VASP, after a rough start in RPBE (2 atoms): 15 s on 8 vCPUs (AMD EPYC).", "HSE06-D3(BJ) single point of a molecule in VASP, after a rough start in RPBE (2 atoms): 23 s on 8 vCPUs (AMD EPYC).", "rev-vdW-DF2 single point in VASP, after a rough start in RPBE, 5 runs (62 to 64 atoms): 500 to 1,074 s each on 32 vCPUs (AMD EPYC, Intel Xeon).", "RPBE single point in VASP, after a rough start in RPBE, 5 runs (62 to 64 atoms): 203 to 596 s each on 32 vCPUs (AMD EPYC, Intel Xeon).", "HSE06-D3(BJ) single point in VASP, after a rough start in RPBE, 5 runs (62 to 64 atoms): 2,837 to 3,307 s each on 32 vCPUs (AMD EPYC, Intel Xeon).", "r²SCAN+rVV10 force constants by finite differences in VASP, 5 runs (62 to 64 atoms): 7,490 to 9,151 s each on 32 vCPUs (AMD EPYC, Intel Xeon).", "r²SCAN+rVV10 force constants by finite differences in VASP (2 atoms): 238 s on 8 vCPUs (AMD EPYC)."]}